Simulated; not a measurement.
{"formula": "PbTaSe2", "space_group": "P-6m2", "property": "relaxed structure and ground state", "method": {"name": "r²SCAN0", "program": "dft", "in_general": "The crystal is relaxed with density functional theory in a plane-wave PAW code, using r²SCAN0, a hybrid of r²SCAN with a quarter of exact exchange, with spin. DFT starts from a learned potential's guess (PET-MAD or PET-OMat) where that lies near the starting structure, and from the starting structure too where the guess goes far. A few collinear magnetic orders are tried wherever a moment survives, and the relaxation keeps the starting symmetry unless such an order lowers it. All this is at 0 K, for perfectly ordered crystals, without zero-point energy, spin–orbit coupling, a Hubbard U or long-range dispersion forces. Here r²SCAN relaxes each crystal first and searches its magnetic orders. r²SCAN0 then relaxes it again on a coarser k-mesh, and its energy is corrected to the usual mesh by the change that r²SCAN shows between the two. In HSE06, where we tested it, that leaves an error of about 2 meV per atom in an insulator, and up to 20 in a metal. Where both functionals give a crystal no moments and a gap of over 0.15 eV, and r²SCAN shows that the coarser mesh displaces its structure, that is corrected in the same way."}, "notes": ["r²SCAN0 began from r²SCAN's result, and ran on a coarser k-mesh. Its energy is corrected to the usual mesh by the change that r²SCAN shows between the two, which in a metal leaves it uncertain by 5 to 20 meV per atom."], "structure": {"cell": {"a": 3.443, "c": 9.371}, "sites": [["Pb", "1a", 0, 0, 0], ["Ta", "1d", "1/3", "2/3", 0.5], ["Se", "2g", 0, 0, 0.3246]], "relaxed_in": "r²SCAN0", "starting_structure": "a measured one from the Crystallography Open Database", "before_relaxation": {"space_group": "P-6m2", "cell": {"a": 3.44, "c": 9.35}, "sites": [["Pb", "1a", 0, 0, 0], ["Ta", "1d", "1/3", "2/3", 0.5], ["Se", "2g", 0, 0, 0.31]]}}, "values": {"volume_Å3_per_atom": 24.05, "density_g_per_cm3": 9.43, "formation_energy_eV_per_atom": -0.834, "band_gap_eV": 0.0, "magnetic_order": "ferromagnetic", "net_spin_moment_μB_per_formula_unit": 0.19, "largest_atomic_spin_moment_μB": 0.09}, "measured": ["Measured at an unlisted temperature: a = 3.440 Å and c = 9.350 Å (Physica B and C (Netherland) 99, 121, 1980; COD 1537921). The relaxed volume is 0.4% larger. In the measured cell, the relaxed fractional coordinates put every atom within 0.14 Å of its measured place. One Pb atom's 2 nearest Se in the measured crystal lie at a mean of 2.90 Å, and in the relaxed one the same atoms lie at a mean of 3.04 Å. One Ta atom's 6 nearest Se in the measured crystal lie at a mean of 2.66 Å, and in the relaxed one the same atoms lie at a mean of 2.58 Å. Either the calculation or the measurement may be at fault, since published coordinates are often much less sure than the cell."], "notes_on_the_results": {"notes": ["Relaxed PbTaSe₂: space group P-6m2, 4 atoms in the primitive cell, 24.05 Å³ per atom, 9.43 g/cm³", "Neighbours: Pb has 2 Se at 3.04 Å (180° apart) and 6 Pb at 3.44 Å. Ta has 6 Se at 2.58 Å and 6 Ta at 3.44 Å [TaSe₆ trigonal prism]. Se has 3 Ta at 2.58 Å and 1 Pb at 3.04 Å.", "DFT ends in this structure both from the starting structure and from a learned potential's guess. Those two relaxations were in r²SCAN, from whose result r²SCAN0 went on.", "Formation energy: −0.834 eV per atom, from fcc Pb (space group Fm-3m), bcc Ta (space group Im-3m) and trigonal Se (space group P3_121).", "Magnetism: ferromagnetic, with a net moment of 0.19 μB per formula unit (μ₀M = 0.023 T). The moments within atomic spheres, whose radii are about 0.4 of each atom's shortest bond and so grow with it, are Ta 0.09 μB. r²SCAN gives smaller moments or none. These came from a start with parallel high spins in r²SCAN0, which ended 4 meV per atom below its run from r²SCAN's state, before any atom moved. Opposed spins of that size weren't tried, so they may lie lower.", "r²SCAN had relaxed the crystal to 24.51 Å³ per atom.", "Band gap (r²SCAN0): none, so it is a metal."]}, "run_times": {"this_calculation": ["r²SCAN single point, 10 runs (4 atoms): from 6 s (324 k-points, spin-polarised) to 38 s (2,527 k-points, spin-polarised) on 4 vCPUs (AMD EPYC), summing to 2.3 min.", "r²SCAN relaxation, 2 runs (4 atoms, 5 steps): 8 s (192 k-points) and 15 s (484 k-points) on 4 vCPUs (AMD EPYC).", "r²SCAN relaxation (4 atoms, 2,527 k-points, 5 steps): 16 s on 16 vCPUs (AMD EPYC).", "r²SCAN0 single point, 4 runs (4 atoms, 324 k-points): from 61 s to 94 s on 16 vCPUs (AMD EPYC), summing to 5.1 min.", "PBEsol+U single point, 2 runs (4 atoms, 50 k-points, spin-polarised): 5 s each on 4 vCPUs (AMD EPYC).", "PBEsol+U search for the lowest filling of the orbitals (4 atoms, 50 k-points, spin-polarised, light settings): 38 s on 4 vCPUs (AMD EPYC).", "r²SCAN0 relaxation, 2 runs (4 atoms, 324 k-points, 5 steps): 3.0 min and 5.0 min (spin-polarised) on 16 vCPUs (AMD EPYC).", "Together these used 3.8 vCPU-hours."]}}